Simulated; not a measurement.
{"formula": "MgAs2", "space_group": "I4_122", "property": "point defect", "of": {"defect": "S on As's site"}, "method": {"name": "r²SCAN supercell at one k-point, searched from several starting structures in PBEsol, corrected for its size, and set against HSE06's band edges", "program": "VASP 6.6.1, with our DFT code for the band edges and the permittivity, and pydefect 0.10.1 for the correction"}, "notes": ["Charges from +1 to −1 were calculated, in a supercell of 48 atoms whose images lie 11.2 Å apart. There, at one mean-value k-point, away from Γ, VASP relaxed eleven defect structures with PBEsol, and then, with r²SCAN, the best at each charge that the defect held. A relaxation stops, often at its first step in the second functional, once it is predicted to gain under 4 meV more in the first or 8 meV in the second, and that gain is counted. One that runs out of steps may have up to 50 meV left. The size correction (after Kumagai and Oba) uses a static permittivity of 12.4 to 14.0 by axis.", "The remaining notes are on the crystal's structure and ground state.", "The gap in r²SCAN is typically 20 to 30% too narrow, by our tests."], "caution": "Some of these results are doubtful; see the notes after them.", "values": {"host_band_gap_eV": 1.49, "stable_charges": [1, 0, -1], "transition_levels": [{"charges": "+1/0", "above_valence_band_eV": 1.17, "below_conduction_band_eV": 0.31}, {"charges": "0/-1", "above_valence_band_eV": 1.27, "below_conduction_band_eV": 0.22}], "formation_energy_with_fermi_level_at_valence_band_top_eV": {"+1": 1.12, "0": 2.29, "-1": 3.56}, "formation_energy_with_fermi_level_in_mid_gap_eV": 1.86, "growth_for_these_energies": {"favours_the_defect": "most", "chemical_potentials_from_elements_at_0_K_eV": {"S": -2.07, "As": -0.06}, "in_equilibrium_with": ["the phases into which the crystal would decompose, in its place", "solid Mg₃As₂ from the Materials Project", "solid MgAs₄ from the Materials Project", "solid MgS from the Materials Project"]}, "unpaired_electrons": {"+1": 0, "0": 1, "-1": 0}, "capture_of_a_carrier": {"charge_before": 0, "captures": "hole", "zero_phonon_line_eV": 1.17, "relaxation_energy_eV": 0.63, "mean_phonon_energy_meV": 13, "huang_rhys_factor": 47.6, "classical_barrier_to_nonradiative_capture_eV": 0.12, "emission_peak_if_radiative_eV": 0.54, "emission_width_at_300_K_eV": 0.43}}, "structure": {"cell": {"a": 7.945, "c": 4.602}, "sites": [["Mg", "4a", 0, 0, 0], ["As", "8f", 0.4432, 0.25, 0.125]], "relaxed_in": "r²SCAN", "starting_structure": "a calculated one from the Alexandria database"}, "ground_state": {"method": "r²SCAN", "program": "our DFT code", "energy_above_hull_meV_per_atom": 46, "magnetic_order": "none"}, "notes_on_the_results": {"notes": ["Aligned by the mean electrostatic potential, HSE06's valence-band top lies 0.24 eV below r²SCAN's, and its conduction-band bottom 0.08 eV above r²SCAN's, whose gap is 1.17 eV with the supercell's settings. Unless it is said below, a deep level stays put while those edges move, so its depth changes by that edge's shift.", "At a charge of +1, it has 2 As at 2.35 Å and 2 Mg at 2.68 Å, where As had 2 As at 2.46 Å and 2 Mg at 2.67 Å. At a charge of 0, with one unpaired electron and 54% of the atoms' spin on one As, it has 1 As at 2.31 Å and 2 Mg at 2.54 Å, where As had 2 As at 2.46 Å and 2 Mg at 2.67 Å (of which 1 As is now 3.07 Å away). At a charge of −1, it has 1 As at 2.34 Å and 3 Mg at 2.50 to 2.66 Å, where As had 2 As at 2.46 Å and 2 Mg at 2.67 Å (of which 1 As is now 3.62 Å away), and lies 0.8 Å off the site, and one Mg atom has moved 0.8 Å off its site.", "These energies put the crystal 46 meV per atom above its competing phases of other formulas, so it is taken as level with them, which narrows the chemical potentials' range or fixes them.", "At a charge of 0 the defect can capture a hole from the valence-band top, which frees 1.17 eV. The atoms then move, by 4.5 amu^½ Å in mass-weighted distance, and give 0.63 eV to phonons, so the emission peaks at 0.54 eV. By the forces that set off that motion, the phonons' mean energy is 13 meV, and so the Huang–Rhys factor is 48. That makes the band 0.21 eV wide at half its height in the cold, and 0.43 eV at 300 K. The two states' parabolas cross 0.12 eV up, which is the classical barrier to capture without light. Any error in HSE06's gap passes into these energies. Stiff modes rule the phonons' mean energy, so the Huang–Rhys factor is a lower bound. In our tests in GaN, this method's emission peaks were 0.15 to 0.9 eV too low.", "The charge 0 is stable by only 0.05 eV, which is within this method's error, so it may not be stable at all. Only the nearest neighbours are listed, so longer bonds may be left out.", "The remaining notes are on the crystal's structure and ground state.", "Only estimates put some other structures of this formula higher, so one may still be lower. They rest on stored DFT results in our DFT code's r²SCAN+rVV10, shifted by a fit to the scale of our DFT code's r²SCAN. Only the shift depends on structures that a learned potential relaxed."], "on_the_method": {"known_error": "Twenty donors' levels were 0.15 eV from measured ones on average, but the seven deeper than 0.1 eV were 0.4 off and the worst 1.4; formation energies were 0.5 eV off for Schottky and Frenkel pairs, nearly all in halides, and a like calculation of neutral oxygen vacancies was 0.8 eV off."}}, "run_times": {"this_property": ["Our DFT code, r²SCAN single point (6 atoms, 81 k-points): 4 s on 4 vCPUs (AMD EPYC 9R45).", "Our DFT code, HSE06 single point with band energies (6 atoms, 6×6×6 k-mesh, bands at 2 k-points): 69 s on 16 vCPUs (Intel Xeon).", "Our DFT code, r²SCAN single point with band energies (6 atoms, 192 k-points, bands at 4 k-points): 9 s on 4 vCPUs (Intel Xeon 6975P-C).", "Our DFT code, r²SCAN DFPT Γ-point phonons, permittivity and Born charges with their ground state (6 atoms, 160 k-points, 640-point k-mesh for the density and further k-points of its own for the field's response): 35 s on 16 vCPUs (AMD EPYC).", "pydefect, finite-size charge corrections, 12 runs: 2 s each on 4 vCPUs (AMD EPYC), summing to 24 s.", "Its runs, timed or not, include those on the perfect crystal, and any on an element, but not those behind its hull of competing phases."]}}